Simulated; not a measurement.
{"formula": "LaNiGeSi2", "space_group": "I4mm", "property": "Bader charges", "method": {"name": "r²SCAN, with Bader's analysis of the density", "program": "our DFT code", "known_error": "In our tests on over 100 crystals, our DFT code's and VASP's mean charges of an element differed by 0.01 e in the median, and by about 0.3 e at most, in perchlorates, where our DFT code's match a calculation with all the electrons."}, "notes": ["A Bader charge is not an oxidation state: in a salt it's usually smaller, and in an alloy it also counts how the atoms share the space.", "Our own script averages the atoms' charges, and gives any maximum of the density on a bond between two like atoms of a non-metal or metalloid to those atoms.", "Electrons between the atoms, as in an electride, count as an atom's unless the density has a maximum there."], "values": {"mean_charges_e": {"La": 1.51, "Ni": -0.7, "Ge": -0.62, "Si": -0.1}, "mean_basin_volumes_Å3": {"La": 20.4, "Ni": 14.8, "Ge": 19.4, "Si": 16.6}}, "structure": {"cell": {"a": 4.274, "c": 9.624}, "sites": [["La", "2a", 0, 0, 0], ["Ni", "2a", 0, 0, 0.3371], ["Ge", "2a", 0, 0, 0.5878], ["Si", "4b", 0, 0.5, 0.244]], "relaxed_in": "r²SCAN", "starting_structure": "a calculated one from the Open Quantum Materials Database"}, "ground_state": {"method": "r²SCAN", "program": "our DFT code", "energy_above_hull_meV_per_atom": 41, "magnetic_order": "none"}, "run_times": {"this_property": ["Our DFT code, r²SCAN single point with Bader charges (5 atoms, 972 k-points): 20 s on 4 vCPUs (AMD EPYC)."]}}